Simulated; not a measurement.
{"formula": "KCaF3", "space_group": "Pnma", "property": "point defect", "of": {"defect": "interstitial H"}, "method": {"name": "r²SCAN supercell at one k-point, searched from several starting structures in PBEsol, relaxed in VASP, given its energies by single points in our DFT code, corrected for its size, and set against HSE06's band edges", "program": "VASP 6.6.1 for the supercells' structures, with our DFT code for their energies, our DFT code for the band edges and the permittivity, and pydefect 0.10.1 for the correction", "known_error": "Hydrogen's levels were 0.07 eV from measured ones on average in eight semiconductors, though in wide gaps it came out deep where a shallow state is also seen; formation energies were 0.5 eV off for Schottky and Frenkel pairs, nearly all in halides, and a like calculation of neutral oxygen vacancies was 0.8 eV off. All those tests but the oxygen vacancies' had VASP's energies for the supercells, and not our DFT code's. The cells weren't relaxed again in our DFT code, which would usually change the energies only slightly."}, "notes": ["Charges from +1 to −1 were calculated, in a supercell of 80 atoms whose images lie 12.2 Å apart. There, at one mean-value k-point, away from Γ, VASP relaxed twelve defect structures with PBEsol, and then, with r²SCAN, the best at each charge that the defect held. A relaxation stops, often at its first step in the second functional, once it is predicted to gain under 4 meV more in the first or 8 meV in the second, and that gain is counted. One that runs out of steps may have up to 50 meV left. The size correction (after Kumagai and Oba) uses a static permittivity of 7.2 to 10.0 by axis.", "Only its likeliest places were calculated, so a lower one may have been missed. Only the nearest neighbours are listed, so longer bonds may be left out. HSE06 often makes so wide a gap too narrow, by a few tenths of an eV or, in the widest, by over 2 eV, so levels may lie further from one edge or both than is given, and one just inside the true gap may be missed. The edges' error also passes into the formation energies of charged states, and of those with a shallow or localised carrier.", "The remaining notes are on the crystal's structure and ground state.", "The gap of a halide in r²SCAN is typically 25 to 35% too narrow, by our tests."], "caution": "The crystal's structure or ground state is in some doubt; see the notes after the results.", "values": {"host_band_gap_eV": 8.96, "stable_charges": [1, -1], "transition_levels": [{"charges": "+1/-1", "above_valence_band_eV": 6.17, "below_conduction_band_eV": 2.8}], "formation_energy_with_fermi_level_at_valence_band_top_eV": {"+1": -3.57, "0": 3.33, "-1": 8.76}, "formation_energy_with_fermi_level_in_mid_gap_eV": 0.91, "growth_for_these_energies": {"favours_the_defect": "most", "chemical_potentials_from_elements_at_0_K_eV": {"H": -0.71}, "in_equilibrium_with": ["H₂ gas at 1000 K and 1 bar"]}}, "structure": {"cell": {"a": 6.227, "b": 8.697, "c": 6.113}, "sites": [["K", "4c", 0.0422, 0.25, 0.4891], ["Ca", "4a", 0, 0, 0], ["F", "4c", 0.4719, 0.25, 0.5831], ["F", "8d", 0.2096, 0.5443, 0.708]], "relaxed_in": "r²SCAN", "starting_structure": "a calculated one from the Materials Project"}, "ground_state": {"method": "r²SCAN", "program": "our DFT code", "energy_above_hull_meV_per_atom": 1, "magnetic_order": "none"}, "notes_on_the_results": {"notes": ["Aligned by the mean electrostatic potential, HSE06's valence-band top lies 1.04 eV below r²SCAN's, and its conduction-band bottom 0.26 eV above r²SCAN's, whose gap is 7.66 eV with the supercell's settings. Unless it is said below, a deep level stays put while those edges move, so its depth changes by that edge's shift.", "The formation energies and levels are from single points in our DFT code with r²SCAN, at the same k-point, on the structures that VASP relaxed: the perfect cell's and the defect's at charges of +1, 0 and −1. The elements' energies are our DFT code's too, as the chemical potentials are. The structures, the spins and the orbitals that decide which states count are VASP's. So are r²SCAN's own gap and band edges above.", "The level (+1/−1) takes more than one electron at once (negative U), and there the charge 0 lies 0.74 eV higher.", "At a charge of +1, it has 2 F at 1.16 Å, and 2 F atoms have moved 0.7 Å towards it. At a charge of −1, it has 2 Ca at 2.30 Å, 2 K at 2.48 to 2.54 Å and 3 F at 2.48 to 2.67 Å, and 2 F atoms have moved 0.8 to 0.9 Å away from it.", "H₂ is taken as no richer than at 1000 K and 1 bar, and all else is at 0 K. Steam and hydrogen's other gaseous compounds are counted only as solids at 0 K, so in a crystal that hydrogen reduces easily the true formation energy is higher. With the Fermi level less than 3.57 eV above the valence-band top, or less than 0.20 eV below the conduction-band bottom, its energy is below zero, so it would form until it had pushed the Fermi level back.", "The remaining notes are on the crystal's structure and ground state.", "Learned potentials relaxed some other structures of this formula and put them higher, and DFT didn't calculate them, so one may still be lower."]}, "run_times": {"this_property": ["Our DFT code, r²SCAN single point (20 atoms, 36 k-points): 8 s on 4 vCPUs (AMD EPYC).", "Our DFT code, HSE06 single point with band energies (20 atoms, 3×3×3 k-mesh, bands at 2 k-points): 80 s on 16 vCPUs (AMD EPYC).", "Our DFT code, r²SCAN single point with band energies (20 atoms, 64 k-points, bands at 4 k-points): 18 s on 4 vCPUs (AMD EPYC).", "Our DFT code, r²SCAN DFPT Γ-point phonons, permittivity and Born charges with their ground state (20 atoms, 36 k-points, further k-points of its own for the field's response): 34 s on 16 vCPUs (AMD EPYC).", "pydefect, finite-size charge corrections, 12 runs: 2 to 4 s each on 4 vCPUs, summing to 36 s.", "Our DFT code, r²SCAN single point, 4 runs (1 k-point): from 65 s (81 atoms, charged cell) to 2.9 min (81 atoms, spin-polarised) on 4 vCPUs (Intel Xeon), summing to 8.0 min.", "Its runs, timed or not, include those on the perfect crystal, and any on an element, but not those behind its hull of competing phases."]}}